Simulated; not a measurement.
{"formula": "Co2B", "space_group": "I4/mcm", "property": "relaxed structure and ground state", "method": {"name": "r²SCAN", "program": "VASP 6.6.1", "in_general": "The crystal is relaxed with density functional theory in VASP, a plane-wave PAW code, using r²SCAN, a meta-GGA functional, with spin. DFT starts from a learned potential's guess (PET-MAD or PET-OMat) where that lies near the starting structure, and from the starting structure too where the guess goes far. A few collinear magnetic orders are tried wherever a moment survives, and the relaxation keeps the starting symmetry unless such an order lowers it. All this is at 0 K, for perfectly ordered crystals, without zero-point energy, spin–orbit coupling, a Hubbard U or long-range dispersion forces. VASP gives the energies, forces and stresses, and our own optimiser moves the atoms and the cell, with the stress corrected for the finite cutoff.", "caveats": ["In our tests r²SCAN made most magnetic metals' net moments too large, a few by over half. A weak moment can be several times too large, and even a large one may not be real.", "r²SCAN puts the magnetic metals Cr, Fe and Co too low in energy beside many of their compounds, so one that has been made can seem unstable, most of all where that element is among its competing phases. In our tests, the formation energies of CoSb, Co₂P, Zr₂Co, HfCo₂, FeGe, FeSi and Cr₃Si lay about 0.1 to 0.2 eV per atom above measured ones, but those of Pt's alloys with Cr or Fe (CrPt₃, FePt, FePt₃ and Fe₃Pt) lay about as far below."]}, "notes": ["r²SCAN puts the magnetic metals Cr, Fe and Co too low in energy beside many of their compounds, so one that has been made can seem unstable, most of all where that element is among its competing phases. In our tests, the formation energies of CoSb, Co₂P, Zr₂Co, HfCo₂, FeGe, FeSi and Cr₃Si lay about 0.1 to 0.2 eV per atom above measured ones, but those of Pt's alloys with Cr or Fe (CrPt₃, FePt, FePt₃ and Fe₃Pt) lay about as far below.", "In our tests r²SCAN made most magnetic metals' net moments too large, a few by over half. A weak moment can be several times too large, and even a large one may not be real."], "values": {"volume_Å3_per_atom": 8.59, "density_g_per_cm3": 8.29, "formation_energy_eV_per_atom": -0.182, "cohesive_energy_eV_per_atom": 5.37, "band_gap_eV": 0.0, "magnetic_order": "ferromagnetic", "net_spin_moment_μB_per_formula_unit": 2.68, "largest_atomic_spin_moment_μB": 1.44}, "structure": {"cell": {"a": 4.917, "c": 4.262}, "sites": [["Co", "8h", 0.169, 0.669, 0], ["B", "4a", 0, 0, 0.25]], "relaxed_in": "r²SCAN", "starting_structure": "a measured one from the Crystallography Open Database", "before_relaxation": {"space_group": "I4/mcm", "cell": {"a": 5.016, "c": 4.22}, "sites": [["Co", "8h", 0.1663, 0.6663, 0], ["B", "4a", 0, 0, 0.25]]}}, "measured": ["Measured at an unlisted temperature: a = 5.016 Å and c = 4.220 Å (Anisotropy in single-crystal refractory compounds, Proceedings of an international symposium 1, 3, 1968; COD 1511063). The relaxed volume is 3.0% smaller. In the measured cell, the relaxed fractional coordinates put every atom within 0.02 Å of its measured place."], "notes_on_the_results": {"notes": ["Relaxed Co₂B: space group I4/mcm, 6 atoms in the primitive cell, 8.59 Å³ per atom, 8.29 g/cm³", "Neighbours: Co has 4 B at 2.12 Å and 11 Co at 2.35 to 2.70 Å. B has 8 Co at 2.12 Å and 2 B at 2.13 Å.", "Formation energy: −0.182 eV per atom, from ferromagnetic fcc Co (space group Fm-3m, lower in r²SCAN than its usual form) and α-rhombohedral B (space group R-3m).", "Cohesive energy: 5.37 eV per atom, from free atoms. The elements' own are Co 4.70, B 6.16. These all leave out spin–orbit coupling, which usually lowers a free atom's energy more than a bound one's, and so would probably lower the crystal's cohesive energy by up to about 0.07 eV per atom.", "Magnetism: ferromagnetic, with a net moment of 2.68 μB per formula unit (μ₀M = 1.215 T). The moments within atomic spheres, whose radii are about 0.4 of each atom's shortest bond and so grow with it, are Co 1.44, B −0.07 μB.", "This is the lowest state found from 11 collinear starts. On the structure relaxed from parallel spins, rougher runs with fewer k-points give the states these energies in meV per Co, by the share of Co–Co pairs that are opposed: parallel, 0; none at 2.35 Å, half at 2.41 Å, half at 2.58 Å and none at 2.70 Å, +71; none at 2.35 Å, half at 2.41 Å, none at 2.58 Å and half at 2.70 Å, +80; none at 2.35 Å, half at 2.41 Å, half at 2.58 Å and all at 2.70 Å (0.9 to 1.3 μB on Co), +98; all at 2.35 Å, none at 2.41 Å, half at 2.58 Å and half at 2.70 Å, +137. With each relaxed and with the full k-points, the best other state lies 46 meV per Co higher. The list leaves out further states, from +118 up.", "Band gap (r²SCAN): none, so it is a metal. The density of states at the Fermi level, averaged over about 0.1 eV, is 0.40 per eV per atom. Its spin polarisation is 45%, in favour of the minority spin."]}, "run_times": {"this_calculation": ["VASP, r²SCAN single point, 11 runs: from 50 s (6 atoms, 5×5×5 k-mesh, spin-polarised, light settings) to 77 min (12 atoms, 256 k-points, spin-polarised, light settings) on 4 vCPUs (Intel Xeon), summing to 2.5 h.", "VASP, r²SCAN single point, 3 runs (spin-polarised): from 8.1 min (24 atoms, 128 k-points, light settings) to 35 min (12 atoms, 256 k-points, light settings) on 16 vCPUs, summing to 55 min.", "The learned potential PET-OMat, finite-difference Hessian to precondition DFT's relaxation, 4 runs: from 8 s (12 atoms) to 9 s (6 atoms) on 4 vCPUs (AMD EPYC), summing to 33 s.", "VASP, r²SCAN relaxation, 4 runs (spin-polarised): from 92 s (6 atoms, 360 k-points, 2 steps) to 25 min (24 atoms, 100 k-points, 3 steps) on 16 vCPUs, summing to 51 min.", "VASP, r²SCAN single point with band energies (6 atoms, 864 k-points, bands at 216 k-points, spin-polarised): 5.1 min on 16 vCPUs (AMD EPYC).", "Together these used 40 vCPU-hours."]}}